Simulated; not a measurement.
{"formula": "SrCN2", "space_group": "R-3m", "property": "point defect", "of": {"defect": "La on Sr's site"}, "method": {"name": "HSE06 supercell at one k-point, with the atoms held where r²SCAN left them after a search in PBEsol, and corrected for its size", "program": "VASP 6.6.1, with our DFT code for the band gap and the permittivities, and pydefect 0.10.1 for the correction", "known_error": "Twenty donors' levels were 0.13 eV from measured ones on average, but the eight deeper than 0.1 eV were 0.3 off and the worst 1.2."}, "notes": ["Charges from +1 to −1 were calculated, in a supercell of 48 atoms whose images lie 9.7 Å apart. There, at one mean-value k-point, away from Γ, VASP relaxed nine defect structures with PBEsol, and then, with r²SCAN, the best at each charge that the defect held. A relaxation stops, often at its first step in the second functional, once it is predicted to gain under 4 meV more in the first or 8 meV in the second, and that gain is counted. One that runs out of steps may have up to 50 meV left. The size correction (after Kumagai and Oba) uses a static permittivity of 6.2 to 9.5 by axis.", "Where La has a partly filled d or f shell, its levels are less sure, since its structures and spins are r²SCAN's, and a hybrid too can misplace such a shell.", "This La has its usual valence at a charge of +1, so at −1 the last electrons may be trapped on the host's atoms beside it. Only the nearest neighbours are listed, so longer bonds may be left out.", "The remaining notes are on the crystal's structure and ground state.", "The gap in r²SCAN is typically 20 to 30% too narrow, by our tests."], "caution": "Some of these results are doubtful; see the notes after them.", "values": {"host_band_gap_eV": 4.38, "stable_charges": null, "transition_levels": [{"charges": "+1/-1", "above_valence_band_eV": null, "below_conduction_band_eV": null}]}, "structure": {"cell": {"a": 3.973, "c": 15.095}, "sites": [["Sr", "3a", 0, 0, 0], ["C", "3b", 0, 0, 0.5], ["N", "6c", 0, 0, 0.4185]], "relaxed_in": "r²SCAN", "starting_structure": "a measured one from the Crystallography Open Database"}, "ground_state": {"method": "r²SCAN", "program": "our DFT code", "energy_above_hull_meV_per_atom": 0, "magnetic_order": "none"}, "notes_on_the_results": {"notes": ["VASP then ran HSE06 on three of the defect's structures and on the perfect cell, with the atoms held. Those are the states that were stable in r²SCAN or might become so, and the hybrid hasn't tested any other charge. The valence-band top is the perfect cell's highest level, moved by r²SCAN's step from its k-point to the true top, and the gap of 4.4 eV is HSE06's by our DFT code.", "As the Fermi level rises through the gap, the defect's charge seems to go from +1 to −1. (+1/−1) isn't settled: at a charge of 0, the study in r²SCAN, with self-interaction taken out, traps its electron, and the hybrid binds it less than that study does, and by under 0.6 eV if at all, on a structure from that study. Whatever that state's energy, the charges +1 and −1 cross 4.08 eV above the valence-band top and 0.30 eV below the conduction-band bottom, so the donor level is at least that deep. The charge of −1 may not be stable at all, since the state at a charge of 0 may lie lower.", "Counting from the valence-band top, the study from r²SCAN's energies, in the same gap, has (+1/0) at 3.28 eV. That study's energy at a charge of 0 isn't plain r²SCAN's, whose self-interaction tends to spread a carrier. The trapped electron's energy is taken from its orbital, as calculated in the same structure without that carrier. Not all of that study's levels are settled.", "At a charge of +1, it has 6 N at 2.54 Å, where Sr had 6 N at 2.63 Å. At a charge of −1, it has 6 N at 2.35 to 2.85 Å and 1 C at 2.63 Å, where Sr had 6 N at 2.63 Å, and lies 0.4 Å off the site.", "With self-interaction taken out, the study in r²SCAN traps an electron 1.10 eV from the conduction-band bottom, at a charge of 0. Methods can differ by half an eV or more on such a carrier, even on one structure.", "These further numbers aren't settled. A state at a charge of 0 isn't counted, since a carrier is bound less than in r²SCAN with its self-interaction taken out. If it is counted, then by HSE06's own states, at +1, 0 and −1, the metastable (+1/0) lies 0.14 eV below the conduction-band bottom.", "No starting structure put a second electron into the first one's distortion, so a state with two may lie lower than any here, which would deepen its level or add one.", "HSE06 often makes so wide a gap too narrow, by a few tenths of an eV or, in the widest, by over 2 eV, so levels may lie further from one edge or both than is given, and one just inside the true gap may be missed.", "Another form of this crystal is 1 meV per atom lower, so this one may be unstable to a distortion that this supercell can't hold."]}, "run_times": {"this_property": ["Our DFT code, r²SCAN single point (4 atoms, 196 k-points): 4 s on 4 vCPUs (AMD EPYC).", "Our DFT code, HSE06 single point with band energies (4 atoms, 108 k-points, bands at 2 k-points): 7 s on 16 vCPUs (AMD EPYC).", "Our DFT code, r²SCAN single point with band energies (4 atoms, 320 k-points, bands at 4 k-points): 6 s on 4 vCPUs (AMD EPYC).", "Our DFT code, r²SCAN DFPT Γ-point phonons, permittivity and Born charges with their ground state (4 atoms, 196 k-points, further k-points of its own for the field's response): 16 s on 4 vCPUs (AMD EPYC).", "pydefect, finite-size charge corrections, 18 runs: 2 to 4 s each on 4 vCPUs, summing to 54 s.", "Its runs, timed or not, include those on the perfect crystal, and the semilocal search for the defect's structures."]}}